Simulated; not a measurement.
{"formula": "Cr3AlB4", "space_group": "Pmmm", "property": "relaxed structure and formation energy", "method": {"name": "r²SCAN", "program": "dft", "known_error": "On magnetic metals in our tests, it missed measured formation enthalpies by 0.08 eV per atom and volumes by 2% on average."}, "notes": ["A learned potential took the relaxation's first steps, and DFT finished it. No distortion of lower symmetry was looked for, except any that an order of spins or orbitals brings, so the crystal may be unstable against one.", "The hull is built from a list of measured and predicted phases of these elements, in the same method. Most of those were relaxed by a learned potential and then loosely by DFT, which in a few left the potential's cell as it was.", "In our tests the cohesive energies of 22 transition metals missed by 0.4 eV per atom on average, and a compound carries its elements' errors in proportion.", "The states at the Fermi level are averaged over about 0.1 eV.", "A label such as Cr1 counts that element's sites, in the structure's order.", "Our list of phases has no other structure of this formula, so none was compared.", "r²SCAN puts the magnetic metals Cr, Fe and Co too low in energy beside many of their compounds, so one that has been made can seem unstable, most of all where that element is among its competing phases. In our tests, the formation energies of CoSb, Co₂P, Zr₂Co, HfCo₂, FeGe, FeSi and Cr₃Si lay about 0.1 to 0.2 eV per atom above measured ones, but those of Pt's alloys with Cr or Fe (CrPt₃, FePt, FePt₃ and Fe₃Pt) lay about as far below.", "r²SCAN can give a metal moments that are too large, or that the real one lacks, and can choose the wrong order."], "caution": "Some of these results are doubtful; see the notes after them.", "structure": {"cell": {"a": 2.971, "b": 2.923, "c": 8.041}, "sites": [["Cr", "1a", 0, 0, 0], ["Cr", "2r", 0, 0.5, 0.2988], ["Al", "1d", 0.5, 0, 0.5], ["B", "2s", 0.5, 0, 0.2226], ["B", "2t", 0.5, 0.5, 0.1074]], "relaxed_in": "r²SCAN", "before_relaxation": {"source": "a measured one from the Crystallography Open Database", "space_group": "Pmmm", "cell": {"a": 2.96, "b": 2.98, "c": 8.01}, "sites": [["Cr", "1a", 0, 0, 0], ["Cr", "2r", 0, 0.5, 0.312], ["Al", "1d", 0.5, 0, 0.5], ["B", "2s", 0.5, 0, 0.212], ["B", "2t", 0.5, 0.5, 0.106]]}}, "values": {"formation_energy_eV_per_atom": -0.381, "energy_above_hull_meV_per_atom": 0, "cohesive_energy_eV_per_atom": 5.23, "band_gap_eV": 0.0, "states_at_fermi_level_per_eV_per_atom": 0.2, "unenhanced_sommerfeld_coefficient_mJ_per_K2_per_mol_of_atoms": 0.48, "density_g_per_cm3": 5.38, "volume_Å3_per_atom": 8.73, "magnetic_order": "antiferromagnetic", "kind_of_order_is_decided_in_this_method": false, "net_moment_μB_per_formula_unit": 0.0, "dimensions_of_bonding": 3, "is_polar": false, "nearest_neighbours_Å": {"B–B": 1.73, "Cr–B": 2.14, "Al–B": 2.23}, "neighbours": {"Cr1": "12 B (8 at 2.26 and 4 at 2.33 Å) and 8 Cr (4 at 2.81, 2 at 2.92 and 2 at 2.97 Å)", "Cr2": "6 B (2 at 2.14 and 4 at 2.17 Å), 4 Al at 2.64 Å and 6 Cr (2 at 2.81, 2 at 2.92 and 2 at 2.97 Å)", "Al": "2 B at 2.23 Å (180° apart) and 8 Cr at 2.64 Å", "B1": "2 B at 1.73 Å (115° apart), 6 Cr (4 at 2.17 and 2 at 2.33 Å) and 1 Al at 2.23 Å", "B2": "3 B at 1.73 Å and 6 Cr (2 at 2.14 and 4 at 2.26 Å)"}, "shortest_distances_of_other_pairs_Å": {"Al–Al": 2.92}, "lowest_mixture_of_other_formulas": [{"formula": "Cr2AlB2", "space_group": "Cmmm", "share_of_atoms": 0.625, "formation_energy_eV_per_atom": -0.391, "structure_is_from": "the Materials Project"}, {"formula": "CrB2", "space_group": "P6/mmm", "share_of_atoms": 0.375, "formation_energy_eV_per_atom": -0.351, "structure_is_from": "the Materials Project"}], "energy_above_that_mixture_meV_per_atom": -4}, "measured": ["Measured at an unlisted temperature: a = 2.960 Å, b = 2.980 Å and c = 8.010 Å (Dopovidi Akademii Nauk Ukrains'koi RSR, Seriya A: Fiziko-Tekhnichni ta Matematichni Nauki 32, 1118, 1972; COD 1540346). The relaxed volume is 1.2% smaller. In the measured cell, the relaxed fractional coordinates put every atom within 0.11 Å of its measured place.", "Measured: volume 8.83 Å³/atom (diffraction)."], "notes_on_the_results": {"notes": ["The formation energy is relative to antiferromagnetic bcc Cr, fcc Al and α-rhombohedral B.", "The relaxed crystal is itself among the listed phases, one from the Materials Project, and the Materials Project or the COD lists a sample in its space group.", "The magnetic order is undecided, since the lowest states are too close to rank with confidence.", "In its magnetic order, a distortion shifts atoms by up to 0.02 Å, which is averaged out in the structure that is given.", "It has no gap, as the valence and conduction bands overlap, by at least 0.29 eV."]}, "run_times": {"relaxation_and_ground_state": ["r²SCAN single point, 24 runs (8 atoms): from 3 s (616 k-points, light settings) to 4.5 min (616 k-points, spin-polarised, light settings) on 4 vCPUs, summing to 36 min.", "r²SCAN single point, 33 runs (spin-polarised): from 6 s (16 atoms, 308 k-points, light settings) to 84 s (8 atoms, 1,260 k-points) on 16 vCPUs, summing to 16 min.", "r²SCAN relaxation, 11 runs (spin-polarised): from 42 s (8 atoms, 616 k-points, 8 steps) to 6.8 min (16 atoms, 320 k-points, 10 steps) on 16 vCPUs, summing to 26 min.", "r²SCAN single point with band energies, 3 runs (16 atoms, 720 k-points, spin-polarised): from 37 s (bands at 21 k-points) to 1.8 min (bands at 874 k-points) on 16 vCPUs (AMD EPYC), summing to 3.5 min.", "Together these used 14 vCPU-hours."]}}